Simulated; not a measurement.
{"formula": "Cd4BeS5", "space_group": "I-4", "property": "self-trapping of a carrier as a small polaron", "of": {"carrier": "hole"}, "method": {"name": "r²SCAN supercell at one k-point, searched from several distortions in PBEsol, with the carrier's self-interaction avoided by taking its energy from an orbital of the distorted, neutral cell and its forces from a run with a twentieth of it, and corrected for the cell's size", "program": "VASP 6.6.1, with our DFT code for the permittivities, and pydefect 0.10.1 for the correction", "known_error": "In 34 cases in oxides and halides, of which only three were free holes, it agreed with measurement on whether a carrier traps itself."}, "notes": ["The remaining notes are on the crystal's structure and ground state.", "The gap in r²SCAN is typically 20 to 30% too narrow, by our tests."], "caution": "Some of these results are doubtful; see the notes after them.", "values": {"trapping_energy_eV": 0.0}, "structure": {"cell": {"a": 8.922, "c": 5.691}, "sites": [["Cd", "8g", 0.1045, 0.2902, 0.4999], ["Be", "2a", 0, 0, 0], ["S", "2c", 0, 0.5, 0.25], ["S", "8g", 0.0837, 0.8217, 0.786]], "relaxed_in": "r²SCAN", "starting_structure": "a calculated one, made by putting other elements into a structure from the Materials Project or the Crystallography Open Database and relaxing it with the learned potential PET-OMat"}, "ground_state": {"method": "r²SCAN", "program": "our DFT code", "energy_above_hull_meV_per_atom": 25, "magnetic_order": "none"}, "notes_on_the_results": {"notes": ["The supercell has 50 atoms, and its images lie 10.6 Å apart. In that cell, at one mean-value k-point, away from Γ, VASP relaxed four starting distortions with PBEsol, and then with r²SCAN the two lowest that stayed localised and the likeliest that didn't. In r²SCAN, at that k-point, the undistorted cell's highest filled orbital is 81% on S and 18% on Cd, counting only what lies within spheres about the atoms.", "No self-trapped hole was found. Held on a pair of S that were 3.48 Å apart, it costs 0.37 eV more than a free hole at the valence-band top, and is on the verge of spreading out. So the trapping energy is given as 0. A large polaron, wider than the cell, isn't ruled out.", "A starting distortion around a single atom was calculated for S, and for no other element. The valence-band top is mixed with Cd's 4d levels, which r²SCAN puts too high. That favours a free hole, so a hole that would trap itself may have been missed."]}, "run_times": {"this_property": ["Our DFT code, r²SCAN single point (10 atoms, 45 k-points): 7 s on 4 vCPUs (Intel Xeon 6975P-C).", "Our DFT code, r²SCAN DFPT Γ-point phonons, permittivity and Born charges with their ground state (10 atoms, 81 k-points, further k-points of its own for the field's response): 49 s on 16 vCPUs (AMD EPYC).", "pydefect, finite-size charge corrections, 5 runs: 3 to 5 s each on 4 vCPUs, summing to 17 s."]}}